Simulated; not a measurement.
{"formula": "K2Y2UTe6", "space_group": "C2/m", "property": "band gap", "method": {"name": "HSE06, without phonons or spin–orbit coupling", "program": "dft", "known_error": "We have no test on such magnets, and in our tests on four magnetic dioxides of actinides HSE06 missed the measured gap by 0.3 eV on average."}, "notes": ["Whether the gap is direct is judged in the zone of the magnetic cell, which is twice as large as the crystal's primitive cell and folds its bands.", "Spin–orbit coupling, which is left out, splits a partly filled f shell, and may change this gap markedly.", "The remaining notes are on the crystal's structure and ground state.", "A partly filled 5f shell has several states in r²SCAN, and a calculation can end in one that is up to 0.1 eV per atom above the lowest, with another gap and another ranking of the magnetic orders.", "The ground state's moments on uranium are the spins alone, without the orbital moments that spin–orbit coupling brings. The real moments on uranium, and their order, may be quite different, or they may vanish.", "r²SCAN+rVV10 can choose the wrong magnetic order, or give one to a crystal that really has none."], "caution": "The crystal's structure or ground state is in some doubt; see the notes after the results.", "structure": {"cell": {"a": 7.62, "b": 13.2, "c": 8.645, "beta": 107.17}, "sites": [["K", "4g", 0, 0.1668, 0], ["Y", "4h", 0, 0.332, 0.5], ["U", "2c", 0, 0, 0.5], ["Te", "4i", 0.2628, 0, 0.2895], ["Te", "8j", 0.2389, 0.1645, 0.7127]], "relaxed_in": "r²SCAN+rVV10", "starting_structure": "a calculated one from the Alexandria database"}, "values": {"band_gap_eV": 1.72, "gap_type": "indirect", "least_direct_gap_eV": 1.77, "band_gap_with_spin_orbit_eV": null}, "ground_state": {"method": "r²SCAN+rVV10", "program": "dft", "energy_above_hull_meV_per_atom": 41, "band_gap_eV": 0.77, "band_gap_with_spin_orbit_eV": 0.56, "magnetic_order": "antiferromagnetic"}, "notes_on_the_results": {"notes": ["HSE06 with spin–orbit coupling isn't set up here for magnets. The change that the coupling makes in r²SCAN+rVV10 would leave a gap of 1.51 eV, but what it does to this partly filled shell there needn't hold in HSE06.", "The remaining notes are on the crystal's structure and ground state.", "The ground state's band edges weren't searched for again with spin–orbit coupling, so its gap with that may be too wide."]}, "run_times": {"this_property": ["HSE06 single point with band energies, 2 runs (22 atoms, 12 k-points, bands at 6 k-points, spin-polarised): 41 to 58 min each on 32 vCPUs (Intel Xeon).", "PBEsol+U single point, with its SCF unconverged (22 atoms, 4 k-points, spin-polarised): 3.0 min on 4 vCPUs (Intel Xeon).", "PBEsol+U single point, 2 runs (22 atoms, 4 k-points, spin-polarised): 50 s to 8.7 min each on 4 vCPUs (Intel Xeon).", "PBEsol+U search for the lowest filling of the orbitals (22 atoms, 4 k-points, spin-polarised, light settings): 12 min on 4 vCPUs (Intel Xeon).", "Together these used 54 vCPU-hours."]}}